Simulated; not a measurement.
{"material": "Pm-3m ScAl₃(111) on P6₃/mmc Ti(0001)", "family": "joints between two conductors", "design": {"substrate": "Ti", "film": "ScAl3", "fit": 1}, "method": "One abrupt interface between two stoichiometric slabs in vacuum, at 0 K, with the film strained to the substrate. Indices are on the axes of each space group's standard setting. Each crystal was relaxed beforehand in r²SCAN+rVV10 in VASP. The learned potential PET-MAD ranked its faces and endings, and with D3 chose the arrangement, and but for magnetic metals and some other magnets set the film's thinning and inner displacements and each slab's far face, which DFT holds as they are. r²SCAN+rVV10 in our DFT code (PAW, 480 eV, dipole correction) relaxed up to 6 Å on each side of the interface, and the same atoms of each slab alone, for up to three pairs of endings. The values are those of the pair with the highest work of separation less the cost of its two cuts, which is the potential's less what the bare slabs gain in DFT.", "check_against_measurements": {"summary": "The works were compared with published values for 30 pairs. The 6 pairs of solid elements, whose values rest on estimated surface energies, were 0.27 J/m² off (root mean square), but the 24 of a metal on a carbide, nitride or boride, mostly measured as liquid drops and then raised by 28% (the median by which the solid metals' calculated surface energies exceed their liquids' measured surface tensions), were 1.3 J/m² too high on average, and their differences hardly beat predicting none (1.15 against 1.26 J/m²). The work functions of 41 faces, nearly all of elements, were 0.31 eV off, and 0.11 eV too low on average. Works between other compounds, and the distance, are unchecked. About a fifth of the library was added after this comparison: most of its magnets, ordered alloys and semimetals, every crystal of over 24 atoms, and those with Pr, Nd or a noble gas.", "properties": {"work of separation": {"bar": "missed, with an error in a change of 1.18 J/m², against a bar of 0.45 and 1.44 for predicting no change", "least_change_taken_as_resolved": "1.45 J/m²"}, "contact potential": {"bar": "missed, with an error in a change of 0.41 eV, against a bar of 0.30 and 0.82 for predicting no change", "least_change_taken_as_resolved": "0.45 eV"}}}, "warnings": ["Nothing tests how far the two crystals would react in time, or whether this interface could be grown. Other faces, endings or oxygen contents can give very different values."], "substrate": {"formula": "Ti", "space_group": "P6_3/mmc", "lattice_lengths_A": [2.93, 2.93, 4.638], "face": "(0001)", "cells_in_the_ending": 1, "outer_planes_before_relaxing": "Ti, Ti at 2.3 Å", "bare_work_function_eV": 4.68}, "film": {"formula": "ScAl3", "space_group": "Pm-3m", "lattice_lengths_A": [4.079, 4.079, 4.079], "face": "(111)", "cells_in_the_ending": 1, "outer_planes_before_relaxing": "ScAl₃, ScAl₃ at 2.4 Å", "on_the_relaxed_bare_face": "each element's outermost atom lies at a depth of 0.0 Å for Al and 0.2 Å for Sc", "note": "The lattice lengths are the unstrained crystal's, and the bare levels the strained film's.", "bare_work_function_eV": 4.33}, "fit": "1 cell of ScAl₃(111) on 4 of Ti(0001), with [01-1] along [11-20], in 29.7 Å² and 40 atoms; the film is strained by +1.6% and +1.6% in the plane and −0.6% along its normal", "values": {"work_of_separation_J_per_m2": 3.86, "shortest_distance_across_A": 2.82, "contact_potential_eV": -0.35}, "standard_errors": {}, "definitions": {"work_of_separation_J_per_m2": "The energy to part the interface into two relaxed slabs, with the film still strained.", "shortest_distance_across_A": "The shortest distance between an atom of the substrate and one of the film.", "contact_potential_eV": "The film's work function less the substrate's, on the bare faces that join."}, "search": ["the learned potential PET-MAD, with D3's dispersion, relaxed 32 placings, and has a work of separation of 4.08 J/m² for this one", "Ti ends, before relaxing and in one cell of its face, in Ti, Ti at 2.3 Å", "ScAl₃ ends, before relaxing and in one cell of its face, in ScAl₃, ScAl₃ at 2.4 Å"], "other_endings": [], "bonding": "shortest distance across 2.82 Å (Al–Ti, the film's atom first); contacts within 1.17 times their covalent radii and 0.7 Å of both atoms' shortest: Al–Ti 30.3 per nm² at 2.82–2.90 Å, Sc–Ti 10.1 per nm² at 2.98–2.99 Å", "structure": {"cell_A": [[5.86, 0.0, 0.0], [-2.93, 5.075, 0.0], [0.0, 0.0, 34.56]], "symbols": "Ti Ti Ti Ti Ti Ti Ti Ti Ti Ti Ti Ti Ti Ti Ti Ti Ti Ti Ti Ti Sc Al Al Al Sc Al Al Al Sc Al Al Al Sc Al Al Al Sc Al Al Al", "substrate_atoms": 20, "positions_from_the_learned_potential_A": [[1.46, 0.85, 6.85], [0.0, 1.69, 9.02], [1.46, 0.85, 11.38], [0.02, 1.69, 13.7], [1.47, 0.84, 16.1], [-0.01, 3.38, 6.85], [-1.46, 4.23, 9.02], [-0.0, 3.38, 11.38], [-1.46, 4.25, 13.7], [-0.01, 3.37, 15.94], [4.39, 0.85, 6.85], [2.93, 1.69, 9.02], [4.39, 0.85, 11.38], [2.92, 1.68, 13.7], [4.4, 0.86, 15.95], [2.92, 3.38, 6.85], [1.46, 4.23, 9.02], [2.93, 3.38, 11.38], [1.47, 4.24, 13.66], [2.95, 3.37, 15.95], [1.47, 0.84, 27.64], [4.4, 0.87, 27.71], [-0.02, 3.36, 27.71], [2.97, 3.36, 27.71], [1.47, 4.22, 25.28], [-1.46, 4.21, 25.34], [2.95, 1.69, 25.34], [-0.01, 1.69, 25.34], [-1.45, 2.53, 22.97], [1.48, 2.53, 22.97], [-2.92, 5.07, 22.97], [0.01, 5.07, 22.97], [1.47, 0.84, 20.66], [4.4, 0.87, 20.62], [-0.02, 3.37, 20.62], [2.96, 3.37, 20.62], [1.47, 4.23, 18.37], [-1.46, 4.16, 18.26], [2.99, 1.72, 18.26], [-0.04, 1.72, 18.26]], "relaxed_positions_A": [[1.46, 0.85, 6.85], [0.0, 1.69, 9.02], [1.46, 0.85, 11.38], [0.03, 1.67, 13.71], [1.47, 0.84, 16.06], [-0.01, 3.38, 6.85], [-1.46, 4.23, 9.02], [0.0, 3.38, 11.38], [-1.46, 4.25, 13.71], [0.0, 3.38, 15.92], [4.39, 0.85, 6.85], [2.93, 1.69, 9.02], [4.39, 0.85, 11.38], [2.91, 1.68, 13.71], [4.4, 0.85, 15.92], [2.92, 3.38, 6.85], [1.46, 4.23, 9.02], [2.93, 3.38, 11.38], [1.46, 4.23, 13.65], [2.92, 3.39, 15.92], [1.47, 0.84, 27.69], [4.4, 0.87, 27.76], [-0.02, 3.36, 27.76], [2.97, 3.36, 27.76], [1.47, 4.22, 25.33], [-1.46, 4.21, 25.39], [2.95, 1.69, 25.39], [-0.0, 1.69, 25.39], [-1.45, 2.53, 23.02], [1.48, 2.53, 23.03], [-2.92, 5.07, 23.02], [0.01, 5.07, 23.02], [1.47, 0.84, 20.67], [4.4, 0.87, 20.66], [-0.02, 3.37, 20.66], [2.96, 3.37, 20.65], [1.47, 4.23, 18.38], [-1.46, 4.18, 18.28], [2.97, 1.71, 18.28], [-0.04, 1.71, 18.28]], "largest_force_eV_per_A": 0.024}, "run_times": ["structure search with the learned potential PET-MAD and D3 (40 atoms): 64 s on 16 vCPUs (AMD EPYC).", "r²SCAN+rVV10 relaxation of a slab in our DFT code, 3 runs (20 to 40 atoms): 49 to 144 s each on 16 vCPUs (AMD EPYC, Intel Xeon).", "r²SCAN+rVV10 single point of a slab in our DFT code, 3 runs (20 to 40 atoms): 16 to 104 s each on 16 vCPUs (AMD EPYC, Intel Xeon)."]}